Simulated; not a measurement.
{"series": "added HX (1.0 per nm², or 1/16 for each (1×1) cell of the unreconstructed face), on diamond(100)-(2×1), with one H on each dimer atom", "what_changes": "the halogen X", "about": "These values are gathered from the members' own records, and the series may have further members that aren't given here. A pair of members is compared in the methods that have both. The methods disagree on it if two put it in opposite orders, each by more than any stated margin, and it's otherwise too close to tell if one is within that margin. Signs are counted likewise. A percentage is null where the mean size is within the margin. Agreement between methods doesn't show that they're right.", "quantities": [{"quantity": "the mean energy of HX(g) → HX(surface, split or whole), in eV", "methods_and_checks": ["r²SCAN+rVV10, on the lowest structures that a search on learned potentials and DFT's relaxations found. A mean or a change counts from the starting surface. RPBE, rev-vdW-DF2 and HSE06 are single points on the r²SCAN+rVV10 structures and lattice, and of those only rev-vdW-DF2 has dispersion. The cell keeps the untreated lattice, so a modified layer can be strained. Energies have no zero-point, thermal or spin–orbit terms, and none is a barrier. Against measurements, r²SCAN+rVV10 overbound atoms on metals by a mean 12% of their bonds (28% for halogens), where RPBE erred by 5%, and its shifts of levels were off by 38%. Both missed our marks. No binding energy was checked on a semiconductor."], "members": [{"member": "F", "note": "Back bonds broken in the cell: 1. Added atoms that lie beneath a neighbour: 0. Still whole: 0 of the 1 HF. A whole HF that only dispersion holds didn't count, and would probably be lower.", "r²SCAN+rVV10": 0.98, "RPBE": 1.69, "rev-vdW-DF2": 1.13, "HSE06": 1.29}, {"member": "Cl", "note": "Back bonds broken in the cell: 1. Added atoms that lie beneath a neighbour: 0. Still whole: 0 of the 1 HCl. A whole HCl that only dispersion holds didn't count, and would probably be lower.", "r²SCAN+rVV10": 0.91, "RPBE": 1.8, "rev-vdW-DF2": 1.02, "HSE06": 1.31}], "agreement": {"margin": 0.03, "all methods": {"on_each_member's_sign": {"agree": 2, "disagree": 0}, "on_each_pair's_order": {"agree": 0, "disagree": 1}}, "RPBE against r²SCAN+rVV10": {"on_each_member's_sign": {"agree": 2, "disagree": 0}, "on_each_pair's_order": {"agree": 0, "disagree": 1}, "mean_difference": 0.8, "mean_absolute_difference_as_percent_of_the_mean_size": 84.7, "mean_absolute_difference_in_changes_between_members_as_percent_of_their_mean_size": 257.1}, "rev-vdW-DF2 against r²SCAN+rVV10": {"on_each_member's_sign": {"agree": 2, "disagree": 0}, "on_each_pair's_order": {"agree": 1, "disagree": 0}, "mean_difference": 0.13, "mean_absolute_difference_as_percent_of_the_mean_size": 13.8, "mean_absolute_difference_in_changes_between_members_as_percent_of_their_mean_size": 57.1}, "HSE06 against r²SCAN+rVV10": {"on_each_member's_sign": {"agree": 2, "disagree": 0}, "on_each_pair's_order": {"agree": 0, "disagree": 0, "too_close_to_tell": 1}, "mean_difference": 0.355, "mean_absolute_difference_as_percent_of_the_mean_size": 37.6, "mean_absolute_difference_in_changes_between_members_as_percent_of_their_mean_size": 128.6}}}, {"quantity": "the rise of the vacuum level over the slab's inside, in eV", "methods_and_checks": ["r²SCAN+rVV10, on the lowest structures that a search on learned potentials and DFT's relaxations found. A mean or a change counts from the starting surface. RPBE, rev-vdW-DF2 and HSE06 are single points on the r²SCAN+rVV10 structures and lattice, and of those only rev-vdW-DF2 has dispersion. The cell keeps the untreated lattice, so a modified layer can be strained. Energies have no zero-point, thermal or spin–orbit terms, and none is a barrier. Against measurements, r²SCAN+rVV10 overbound atoms on metals by a mean 12% of their bonds (28% for halogens), where RPBE erred by 5%, and its shifts of levels were off by 38%. Both missed our marks. No binding energy was checked on a semiconductor. A rebuilt layer's shift of levels depends on the structure that its search ended in, which all the methods share. In 76 such layers a second search moved it by a mean 22% (0.24 eV) in r²SCAN+rVV10, and by up to 2 eV, with a change of sign. It moved 78 plain overlayers' shifts by a mean 4%, and seven of those by 0.05 to 0.5 eV."], "members": [{"member": "F", "RPBE": 0.23, "rev-vdW-DF2": 0.24, "HSE06": 0.26}, {"member": "Cl", "RPBE": 0.35, "rev-vdW-DF2": 0.33, "HSE06": 0.37}]}, {"quantity": "the energy to take off CH₂(g), in eV", "methods_and_checks": ["r²SCAN+rVV10. Each value is one local removal from the lowest structure that a search found, with ligands from within 5 Å. What stays behind was only relaxed, so a value is an upper bound, and can jump by several eV between members with the atom that was within reach and how well its hole heals. All the methods share those structures, so their agreement doesn't make such a jump a trend in etching. None has been checked against a measurement. RPBE, rev-vdW-DF2 and HSE06 are single points on the r²SCAN+rVV10 structures and lattice, and of those only rev-vdW-DF2 has dispersion. The cell keeps the untreated lattice, so a modified layer can be strained. Energies have no zero-point, thermal or spin–orbit terms, and none is a barrier."], "members": [{"member": "F", "note": "Bonds cut: 2 C–C. It had 2 of its 2 ligands already.", "RPBE": 5.05, "rev-vdW-DF2": 5.96, "HSE06": 6.16}, {"member": "Cl", "note": "Bonds cut: 2 C–C. It had 2 of its 2 ligands already.", "RPBE": 5.05, "rev-vdW-DF2": 5.97, "HSE06": 6.16}]}]}